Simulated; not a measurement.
{"formula": "Ga2O3", "crystal": "β-Ga2O3", "space_group": "C2/m", "property": "how much a point defect lowers the lattice thermal conductivity", "of": {"defect": "Sb on Ga's site", "site": "4i (0.3412, 0, 0.1853)", "charge": 0, "unpaired_electrons": 0, "guest's_distance_from_that_site_in_r²SCAN_Å": 0.1, "masses_amu": {"Sb": 121.8, "Ga": 69.7}, "1e20_per_cm3_as_percent_of_the_atoms": 0.11}, "series": ["Defects on Ga's site in β-Ga2O3, at a charge of 0, as scatterers of heat", "Sb on Ga's site in β-Ga2O3, at each charge, as a scatterer of heat", "Sb on Ga's site in different crystals, at a charge of 0, as a scatterer of heat"], "method": {"programs": "VASP 6.6.1 for the forces, phono3py 4.13 for three-phonon scattering and the Boltzmann equation, FourPhonon 1.3 for four-phonon scattering, and our own scripts for the sum over the three lowest branches, isotope scattering (by Tamura's formula), relaxations, force constants and T-matrix", "steps": ["The defect's spin and starting structure were taken from a separate search of ours in VASP, among several structures.", "It was relaxed in r²SCAN in supercells of 90 and 160 sites, and from r²SCAN's structure in HSE06 and in PBEsol in 90, each at that method's own lattice constants. Its distances and stretching constants are given for the large supercell in r²SCAN, and for the small one in the other two.", "In each of those, force constants were calculated for the guest and its first neighbours, and for any far-moved or spin-bearing atoms and their neighbours, by moves of ±0.02 Å, with symmetry used for equivalent atoms. In r²SCAN's small supercell that was done for the nearest 16 atoms, out to about the second neighbours, and every method takes the outer ones' part from there. HSE06 and PBEsol take the change from the small supercell to the large one from r²SCAN. Further out, to about 9 Å, the change in the force constants comes from the defect's strain and the pure crystal's third-order constants.", "Each phonon's rate of scattering is the T-matrix's, which holds to all orders for one defect in an endless crystal (after Mingo and others, 2010). It's averaged over the defect's orientations, multiplied by the concentration, and added to the phonon's other rates. A rate that is given for a frequency is a weighted mean over the phonons within about 12% of it, each scaled to it as the fourth power (or within about 20% and as the square, for the pure crystal's). So near a sharp resonance it can be far from the rate at that very frequency. Mass and bonds interfere, so their separate parts don't add up to the whole. A resonance here is a frequency at which one scattering channel's phase shift rises through an odd multiple of π/2, where that channel scatters as strongly as it can. It may be sharp or very broad, and is counted only if the shift goes on by at least 0.1π before it falls back. The shifts are found with the crystal's spectrum smoothed over about 0.2% of its highest frequency, so a resonance that needs a sharper feature of that spectrum, such as a flat band's edge, isn't counted. In 200 tests on coarser grids of frequencies and wavevectors, 96% gave the same result within 3%. In the others the lowest resonance moved by up to 60%, or was found on only one grid.", "The pure crystal was relaxed in each method, at 0 K and with no thermal expansion. HSE06's was relaxed in r²SCAN with the hybrid's change in the forces and stress added, as found in a supercell of 90 atoms.", "Its harmonic force constants come from moving each atom by ±0.02 Å, in r²SCAN in a supercell of 160 atoms. HSE06's and PBEsol's are those, plus the method's own difference from r²SCAN in 90 atoms. Each supercell has one k-point, away from Γ, and a cutoff of 420 eV. The dipoles' long-range part has VASP's Born charges in PBEsol, and the electronic permittivity in r²SCAN from our DFT code. It's multiplied by 1.05 in HSE06 and 0.91 in PBEsol, as fitted to their distant force constants.", "Its third- and fourth-order constants were fitted to the forces in small, randomly shaken supercells, in r²SCAN and in PBEsol. HSE06 has no fit of its own. It takes r²SCAN's, with the third order multiplied by 0.99, the ratio of the two methods' cubic forces in one shaken supercell.", "The conductivity is the lattice's alone, with three-phonon, four-phonon and natural isotope scattering, and is a mean over directions unless one is named. Relaxation times were summed over a mesh of 2,990 wavevectors, except in the three lowest branches, which our own script summed over 6,000 distinct ones that crowd towards Γ. There the three- and four-phonon rates are interpolated, with the three-phonon ones near Γ calculated on meshes two and four times as fine. For longer waves than were calculated, both are taken to fall as the square of the frequency. What the full solution of the Boltzmann equation adds to the relaxation times' result was taken from a mesh of 126 wavevectors, and the tunnelling between branches was added."], "known_error": "This method missed our pass mark against measurements at 300 K. For 11 impurities that give few free carriers, r²SCAN's added thermal resistivity is typically off by a factor of 1.6, either way, where the mark was 1.5. The worst three are off by 2.5 to 3, and the conductivity itself typically by 22%. Of 21 pairs of their samples that differ clearly, 15 are in the right order. A twelfth impurity gave no result. No oxide is in that check. The change in the force constants is cut off beyond the nearest atoms, in every method alike. Against r²SCAN's own forces for a frozen sound wave, on ten dopants, that put the bonds' part of the scattering off by about 10% in the middle of the acoustic band, and by a typical factor of 1.5 (2.7 at worst) at the lowest frequencies tested, either way. Against published calculations of 12 defects, r²SCAN's added resistivity is within 40% for nine. For three shallow dopants it's about two to four times smaller than theirs, which we haven't explained."}, "results": {"r²SCAN": {"mean_conductivity_at_300_K_W_per_m_K": {"pure": 19.0, "1e17 per cm³": 19.0, "1e18 per cm³": 18.9, "1e19 per cm³": 18.0, "1e20 per cm³": 13.9, "1e21 per cm³": 7.2}, "defects_per_cm3_that_lower_it_by": {"a tenth": 2.2e+19, "half": 4.3e+20}, "with_1e20_defects_per_cm3": {"fall_at_300_K_percent": 27, "added_thermal_resistivity_at_300_K_m_K_per_kW": 19, "conductivity_at_300_K_with_part_of_the_scattering_W_per_m_K": {"the change of mass alone": 18.1, "the change of the bonds alone": 14.6}, "other_conductivities_W_per_m_K": {"along a, at 300 K": {"pure": 14.1, "with_defects": 10.1}, "along b, at 300 K": {"pure": 24.5, "with_defects": 18.1}, "across a and b, at 300 K": {"pure": 18.6, "with_defects": 13.6}, "at 200 K": {"pure": 32.5, "with_defects": 20.5}, "at 400 K": {"pure": 13.6, "with_defects": 10.7}, "at 600 K": {"pure": 8.71, "with_defects": 7.43}, "with boundaries that limit free paths to 20 nm, at 300 K": {"pure": 6.17, "with_defects": 5.19}, "with boundaries that limit free paths to 100 nm, at 300 K": {"pure": 10.2, "with_defects": 7.73}, "with boundaries that limit free paths to 1000 nm, at 300 K": {"pure": 15.0, "with_defects": 10.6}}, "below_which_half_of_the_heat_is_carried_by_relaxation_times_at_300_K": {"frequency_THz": {"pure": 2.3}, "free_path_nm": {"pure": 79}}, "mean_scattering_rates_of_phonons_at_300_K_per_ns": {"1 THz": {"by_the_defects": 2.2, "by_their_mass_alone": 0.048, "by_their_bonds_alone": 1.1, "in_the_pure_crystal": 16}, "1.5 THz": {"by_the_defects": 190, "by_their_mass_alone": 0.29, "by_their_bonds_alone": 39, "in_the_pure_crystal": 36}, "2 THz": {"by_the_defects": 32, "by_their_mass_alone": 1.3, "by_their_bonds_alone": 71, "in_the_pure_crystal": 63}, "3 THz": {"by_the_defects": 84, "by_their_mass_alone": 12, "by_their_bonds_alone": 60, "in_the_pure_crystal": 130}, "4 THz": {"by_the_defects": 86, "by_their_mass_alone": 28, "by_their_bonds_alone": 78, "in_the_pure_crystal": 210}, "6 THz": {"by_the_defects": 71, "by_their_mass_alone": 16, "by_their_bonds_alone": 64, "in_the_pure_crystal": 320}}}, "lowest_resonance": {"frequency_THz": 1.5}, "the_guest's_neighbours": [{"to": "2 O", "distance_Å": 2.14, "stretching_constant_eV_per_Å2": 5.3}, {"to": "1 O", "distance_Å": 2.16, "stretching_constant_eV_per_Å2": 4.0}, {"to": "1 O", "distance_Å": 2.24, "stretching_constant_eV_per_Å2": 2.2}, {"to": "2 O", "distance_Å": 2.34, "stretching_constant_eV_per_Å2": 1.4}], "Ga's_neighbours_in_the_pure_crystal": [{"to": "3 O", "distance_Å": 1.95, "stretching_constant_eV_per_Å2": 6.1}, {"to": "1 O", "distance_Å": 2.01, "stretching_constant_eV_per_Å2": 3.3}, {"to": "2 O", "distance_Å": 2.08, "stretching_constant_eV_per_Å2": 1.2}], "principal_stiffnesses_against_moving_that_atom_alone_eV_per_Å2": {"Sb": [12.9, 16.2, 18.6], "Ga in the pure crystal": [13.7, 18.4, 19.8]}}, "HSE06": {"mean_conductivity_at_300_K_W_per_m_K": {"pure": 16.4, "1e17 per cm³": 16.4, "1e18 per cm³": 16.4, "1e19 per cm³": 15.8, "1e20 per cm³": 12.8, "1e21 per cm³": 7.29}, "defects_per_cm3_that_lower_it_by": {"a tenth": 3.1e+19, "half": 6.7e+20}, "with_1e20_defects_per_cm3": {"fall_at_300_K_percent": 22, "added_thermal_resistivity_at_300_K_m_K_per_kW": 17, "conductivity_at_300_K_with_part_of_the_scattering_W_per_m_K": {"the change of mass alone": 15.7, "the change of the bonds alone": 13.5}, "other_conductivities_W_per_m_K": {"along a, at 300 K": {"pure": 12.1, "with_defects": 9.41}, "along b, at 300 K": {"pure": 20.9, "with_defects": 16.4}, "across a and b, at 300 K": {"pure": 16.3, "with_defects": 12.7}, "at 200 K": {"pure": 27.7, "with_defects": 19.1}, "at 400 K": {"pure": 11.8, "with_defects": 9.79}, "at 600 K": {"pure": 7.61, "with_defects": 6.75}, "with boundaries that limit free paths to 20 nm, at 300 K": {"pure": 5.65, "with_defects": 4.86}, "with boundaries that limit free paths to 100 nm, at 300 K": {"pure": 9.04, "with_defects": 7.15}, "with boundaries that limit free paths to 1000 nm, at 300 K": {"pure": 13.1, "with_defects": 9.85}}, "below_which_half_of_the_heat_is_carried_by_relaxation_times_at_300_K": {"frequency_THz": {"pure": 2.2}, "free_path_nm": {"pure": 74}}, "mean_scattering_rates_of_phonons_at_300_K_per_ns": {"1 THz": {"by_the_defects": 0.69, "by_their_mass_alone": 0.048, "by_their_bonds_alone": 0.41, "in_the_pure_crystal": 21}, "1.5 THz": {"by_the_defects": 18, "by_their_mass_alone": 0.29, "by_their_bonds_alone": 4.6, "in_the_pure_crystal": 47}, "2 THz": {"by_the_defects": 89, "by_their_mass_alone": 1.3, "by_their_bonds_alone": 80, "in_the_pure_crystal": 82}, "3 THz": {"by_the_defects": 73, "by_their_mass_alone": 14, "by_their_bonds_alone": 52, "in_the_pure_crystal": 160}, "4 THz": {"by_the_defects": 94, "by_their_mass_alone": 31, "by_their_bonds_alone": 81, "in_the_pure_crystal": 280}, "6 THz": {"by_the_defects": 70, "by_their_mass_alone": 16, "by_their_bonds_alone": 64, "in_the_pure_crystal": 380}}}, "lowest_resonance": {"frequency_THz": 1.8}, "the_guest's_neighbours": [{"to": "2 O", "distance_Å": 2.11, "stretching_constant_eV_per_Å2": 6.0}, {"to": "1 O", "distance_Å": 2.16, "stretching_constant_eV_per_Å2": 3.4}, {"to": "1 O", "distance_Å": 2.23, "stretching_constant_eV_per_Å2": 1.8}, {"to": "2 O", "distance_Å": 2.36, "stretching_constant_eV_per_Å2": 1.2}], "Ga's_neighbours_in_the_pure_crystal": [{"to": "2 O", "distance_Å": 1.94, "stretching_constant_eV_per_Å2": 5.8}, {"to": "1 O", "distance_Å": 1.94, "stretching_constant_eV_per_Å2": 5.4}, {"to": "1 O", "distance_Å": 2.01, "stretching_constant_eV_per_Å2": 3.1}, {"to": "2 O", "distance_Å": 2.08, "stretching_constant_eV_per_Å2": 0.8}], "principal_stiffnesses_against_moving_that_atom_alone_eV_per_Å2": {"Sb": [13.7, 16.2, 19.7], "Ga in the pure crystal": [13.3, 17.4, 19.4]}}, "PBEsol": {"mean_conductivity_at_300_K_W_per_m_K": {"pure": 17.2, "1e17 per cm³": 17.2, "1e18 per cm³": 17.1, "1e19 per cm³": 16.4, "1e20 per cm³": 12.8, "1e21 per cm³": 6.82}, "defects_per_cm3_that_lower_it_by": {"a tenth": 2.4e+19, "half": 4.8e+20}, "with_1e20_defects_per_cm3": {"fall_at_300_K_percent": 25, "added_thermal_resistivity_at_300_K_m_K_per_kW": 20, "conductivity_at_300_K_with_part_of_the_scattering_W_per_m_K": {"the change of mass alone": 16.4, "the change of the bonds alone": 13.5}, "other_conductivities_W_per_m_K": {"along a, at 300 K": {"pure": 12.5, "with_defects": 9.25}, "along b, at 300 K": {"pure": 22.4, "with_defects": 16.9}, "across a and b, at 300 K": {"pure": 16.8, "with_defects": 12.4}, "at 200 K": {"pure": 29.1, "with_defects": 18.8}, "at 400 K": {"pure": 12.3, "with_defects": 9.88}, "at 600 K": {"pure": 7.93, "with_defects": 6.84}, "with boundaries that limit free paths to 20 nm, at 300 K": {"pure": 5.83, "with_defects": 4.93}, "with boundaries that limit free paths to 100 nm, at 300 K": {"pure": 9.48, "with_defects": 7.27}, "with boundaries that limit free paths to 1000 nm, at 300 K": {"pure": 13.8, "with_defects": 9.92}}, "below_which_half_of_the_heat_is_carried_by_relaxation_times_at_300_K": {"frequency_THz": {"pure": 2.2}, "free_path_nm": {"pure": 72}}, "mean_scattering_rates_of_phonons_at_300_K_per_ns": {"1 THz": {"by_the_defects": 1.7, "by_their_mass_alone": 0.056, "by_their_bonds_alone": 0.94, "in_the_pure_crystal": 18}, "1.5 THz": {"by_the_defects": 100, "by_their_mass_alone": 0.34, "by_their_bonds_alone": 16, "in_the_pure_crystal": 40}, "2 THz": {"by_the_defects": 43, "by_their_mass_alone": 1.6, "by_their_bonds_alone": 96, "in_the_pure_crystal": 70}, "3 THz": {"by_the_defects": 94, "by_their_mass_alone": 17, "by_their_bonds_alone": 69, "in_the_pure_crystal": 140}, "4 THz": {"by_the_defects": 78, "by_their_mass_alone": 27, "by_their_bonds_alone": 73, "in_the_pure_crystal": 230}, "6 THz": {"by_the_defects": 75, "by_their_mass_alone": 12, "by_their_bonds_alone": 68, "in_the_pure_crystal": 350}}}, "lowest_resonance": {"frequency_THz": 1.6}, "the_guest's_neighbours": [{"to": "2 O", "distance_Å": 2.16, "stretching_constant_eV_per_Å2": 5.1}, {"to": "1 O", "distance_Å": 2.17, "stretching_constant_eV_per_Å2": 4.2}, {"to": "1 O", "distance_Å": 2.23, "stretching_constant_eV_per_Å2": 2.7}, {"to": "2 O", "distance_Å": 2.31, "stretching_constant_eV_per_Å2": 2.0}], "Ga's_neighbours_in_the_pure_crystal": [{"to": "3 O", "distance_Å": 1.95, "stretching_constant_eV_per_Å2": 5.7}, {"to": "1 O", "distance_Å": 2.02, "stretching_constant_eV_per_Å2": 3.2}, {"to": "2 O", "distance_Å": 2.08, "stretching_constant_eV_per_Å2": 1.2}], "principal_stiffnesses_against_moving_that_atom_alone_eV_per_Å2": {"Sb": [12.4, 16.2, 18.2], "Ga in the pure crystal": [12.6, 16.7, 18.4]}}}, "agreement": "At 300 K, 1e20 of these defects per cm³ lower the mean conductivity by 27% in r²SCAN, 22% in HSE06 and 25% in PBEsol. So the methods agree closely on the added resistivity, whose largest value is 1.15 times the smallest. Beside that of the Ga that it replaces, the guest's mean stiffness is 8% lower in r²SCAN, 1% lower in HSE06 and 2% lower in PBEsol. In every method the change of the bonds alone scatters more than that of mass. The lowest resonance is at 1.5 THz in r²SCAN, 1.8 THz in HSE06 and 1.6 THz in PBEsol.", "structure": {"host": {"cell_in_Å": {"r²SCAN": {"a": 12.276, "b": 3.047, "c": 5.822, "β": 103.8}, "HSE06": {"a": 12.285, "b": 3.042, "c": 5.807, "β": 103.736}, "PBEsol": {"a": 12.273, "b": 3.049, "c": 5.811, "β": 103.733}}, "sites_in_r²SCAN": [["Ga", "4i", 0.0907, 0.0, 0.295], ["Ga", "4i", 0.3412, 0.0, 0.1853], ["O", "4i", 0.1647, 0.0, 0.6094], ["O", "4i", 0.1733, 0.0, 0.0629], ["O", "4i", 0.4963, 0.0, 0.7561]], "starting_structure": "a measured one from the Crystallography Open Database"}, "the_guest's_place_in_r²SCAN_as_fractions_of_the_cell": [0.348, 0.0, 0.199], "nearby_atoms_in_r²SCAN_in_Å_from_the_guest_with_x_along_a_and_y_in_the_plane_of_a_and_b": [["Sb", 0.0, 0.0, 0.0], ["O", -0.49, -1.72, 1.18], ["O", -0.5, 1.72, 1.18], ["O", 2.13, 0.0, 0.39], ["O", -2.08, 0.0, -0.83], ["O", 0.08, -1.72, -1.58], ["O", 0.08, 1.72, -1.58], ["Ga", -0.05, 3.12, -0.1], ["Ga", -0.05, -3.12, -0.1], ["Ga", -1.82, -1.55, -2.21], ["O", 1.04, 0.0, 3.09], ["Ga", -1.82, 1.55, -2.21], ["Ga", 0.07, -1.56, 2.93], ["Ga", 0.07, 1.57, 2.93], ["Ga", -3.36, 0.0, 0.54]]}, "notes": {"on all the methods": ["These values are for this defect alone, spread at random, with no clusters or precipitates. The higher concentrations may be far more than the crystal can dissolve.", "Spin–orbit coupling is left out.", "In r²SCAN, the added resistivity at 1e20 per cm³ changes by 3.6% without the finest mesh of wavevectors, by relaxation times, and by 0.81% if the second neighbours' own force constants come from the strain alone.", "One of the pure crystal's shear moduli can be found from its long waves in two ways, which elasticity requires to agree. As speeds of sound, they differ by 8% in r²SCAN, probably from errors in the supercell's most distant force constants. ", "The pure crystal's own force constants and scattering rates were calculated once beforehand, in 1,291 core-hours, which the runs below leave out."]}, "run_times": ["r²SCAN relaxation in VASP, 2 runs (90 atoms): 584 to 1,537 s each on 16 vCPUs (AMD EPYC).", "r²SCAN force constants in VASP, 5 runs (90 atoms): 1,547 to 2,224 s each on 16 vCPUs (AMD EPYC, Intel Xeon).", "the change in the force constants, and the supercell's stability, 4 runs: 1 to 2 s each on 4 vCPUs (AMD EPYC, Intel Xeon).", "r²SCAN relaxation in VASP (160 atoms): 1,677 s on 32 vCPUs (AMD EPYC).", "r²SCAN force constants in VASP, 5 runs (160 atoms): 2,012 to 3,014 s each on 32 vCPUs (AMD EPYC, Intel Xeon).", "the T-matrix, and the Boltzmann equation in phono3py, 3 runs: 136 to 199 s each on 16 vCPUs (AMD EPYC, Intel Xeon).", "the scattering's phase shifts, for any resonances, 3 runs: 65 s each on 16 vCPUs (AMD EPYC, Intel Xeon).", "HSE06 relaxation in VASP, 2 runs (90 atoms): 1,293 to 1,979 s each on 32 vCPUs (AMD EPYC).", "HSE06 force constants in VASP, 5 runs (90 atoms): 2,552 to 3,656 s each on 32 vCPUs (AMD EPYC).", "PBEsol relaxation in VASP (90 atoms): 598 s on 16 vCPUs (AMD EPYC).", "PBEsol force constants in VASP (90 atoms): 2,626 s on 16 vCPUs (AMD EPYC)."]}